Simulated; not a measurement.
{"material": "amorphous SiO₂/largely crystalline HfO₂ with an oxide layer of In, at 3.6×10¹⁴ cations/cm²", "family": "thinner and thicker dipole layers between amorphous silica and largely crystalline hafnia", "design": {"dopant": "In", "codopant": null, "share": 50, "cations": 4}, "added_cations_1e14_per_cm2": {"In": 3.63}, "method": "Learned potentials made this structure. NEP89 quenched the two films, and PET-MAD relaxed them, and then, with every mass set to 25 u, melted the middle of the stack at 5000 K, held it at 3200 K for 4.5 ps, cooled it to 1400 K in 9 ps and then to 100 K, and relaxed it. r²SCAN at 500 eV (PAW, Γ point, dipole correction) then relaxed it for up to 12 steps, towards 0.12 eV/Å. Atoms tagged 0 stayed where the potentials put them, and those tagged 2 moved as one body. The undoped stacks' and crystalline oxides' values were calculated beforehand in the DFT code, with the same PAW files. A threshold shift is the vacuum step of a blank, which is the same stack with a layer of HfO₂, less this stack's. The blank's layer has as many cations as this one. What HSE06 adds to the blank is taken from a blank with eight. No cell was tested for whether bonds still join the silica to the hafnia.", "check_against_measurements": "At this dose the method failed its check. With La, Al and Y, mean shifts from the blank were 0.165 V off, where predicting no shift gives 0.166, though the three came out in the measured order. From the stack with no layer, which wasn't the check's zero, they were 0.05 V off. The measured values were interpolated or scaled from other doses, and the other elements and quantities are unchecked at this one. No measured shift was compared for In.", "limits": "There is no silicon channel, gate metal or fixed charge, and the layer was put at the interface by hand. The potentials have no explicit long-range electrostatics. PET-MAD's energies favour large dipoles more than r²SCAN's do, so it probably exaggerates differences between layers. The slab's free faces can set its gap. The melt's height is fixed by an assumed volume for each oxide, which the added thickness mostly repeats.", "note": "This is one small glass. Its step scatters from glass to glass by 0.6 to 1.2 V, depending on the layer, so only the mean of many is a prediction. A state's shares are as the DFT code divides it among the atoms, and another division would give other shares.", "zero_of_the_shifts": "The blank only adds HfO₂ to HfO₂, which should shift nothing, yet its vacuum step lies 0.21 ± 0.05 V from that of the stack with no layer, for an unknown cause. So the zero of these shifts is unsure by about that much, and those from the blank were mostly more negative than the measured ones. This layer's mean shift is negative from the blank and positive from the stack with no layer, so the calculation doesn't show which way it moves a threshold.", "threshold_shift_of_all_cells_V": {"mean": -0.152, "standard_error": 0.062, "cells": 127, "mean_from_the_stack_with_no_layer": 0.06}, "r2SCAN": {"vacuum_step_hafnia_less_silica_eV": -0.783, "slab_gap_eV": 3.334, "highest_filled_state_shares": {"O": 0.95, "Si": 0.0, "Hf": 0.04, "In": 0.0}, "lowest_empty_state_shares": {"O": 0.58, "Si": 0.02, "Hf": 0.08, "In": 0.31}, "threshold_shift_V": -1.082, "largest_force_left_eV_per_angstrom": 0.083, "dopants": {"In": {"effective_coordination_number": 4.46, "oxygen_bond_angstrom": 2.107, "share_of_its_oxygens_on_Si": 0.18, "share_of_its_oxygens_on_Hf": 0.82}}, "Si_O_Si_bridges": 46, "oxygens_on_one_Si": 4, "O_O_bonds": 0}, "structure_from_the_learned_potentials": {"cell_angstrom": [10.5, 10.5, 28.0], "elements": "O Si O O Si Si O O O O O Si O Si O Si O O Si O O O O Si Si O Si O Si O Si O O O Si Si O O Si O O O Si O Si O Si Si Si O O O Si Si O O O Si O O O O O O O Si O O O O O O O O O Hf Hf O O O O O O O O Hf O O O O O O O Hf O O O O O O Hf Hf O O O O Hf O Hf Hf O O O Hf Hf O O O O Hf O O O Hf O Hf O O O Hf Hf Hf O Hf O Hf O Hf Hf Hf Hf O O Hf In In In O In O O O O O", "tags": "1000001100100110001011011011110010101011100100010011000011100010000010102122111222221221122212122111122111111221111212211121222222222211112211111111111111", "positions_angstrom": [[8.446, 9.2, 9.741], [5.124, 1.172, 6.345], [5.323, 3.706, 8.683], [8.865, 1.651, 6.048], [7.66, 2.62, 6.567], [10.136, 1.412, 7.018], [7.896, 1.315, 12.459], [3.802, 0.517, 10.378], [8.237, 4.099, 6.314], [4.528, 6.225, 8.689], [1.099, 8.842, 13.369], [8.641, 9.618, 8.175], [7.549, 8.554, 5.323], [3.715, 1.1, 11.866], [3.297, 2.649, 11.873], [0.167, 6.698, 8.709], [8.772, 8.165, 7.473], [3.753, 8.69, 9.15], [2.86, 9.976, 9.557], [9.89, 0.076, 7.896], [9.534, 4.356, 10.144], [5.174, 0.903, 12.613], [0.75, 8.021, 7.913], [9.339, 5.782, 10.894], [1.296, 9.96, 12.244], [2.434, 0.303, 8.209], [7.533, 8.131, 10.597], [7.936, 6.531, 10.646], [2.332, 3.68, 11.077], [3.278, 4.51, 10.093], [5.025, 7.752, 8.734], [9.002, 6.321, 5.505], [6.215, 1.975, 10.474], [10.246, 2.674, 8.047], [9.441, 1.606, 12.036], [6.013, 2.256, 8.88], [2.655, 0.28, 12.765], [3.163, 4.462, 7.286], [10.219, 2.965, 9.646], [1.528, 4.537, 12.201], [7.515, 8.646, 12.117], [3.552, 1.296, 5.965], [1.809, 5.321, 6.984], [3.2, 8.525, 18.413], [9.44, 5.14, 6.533], [1.423, 5.681, 8.536], [2.34, 0.419, 6.599], [0.144, 4.408, 13.067], [8.935, 7.883, 5.864], [7.305, 10.165, 7.45], [1.665, 9.61, 10.654], [10.01, 2.927, 12.818], [4.047, 4.688, 8.678], [1.264, 8.144, 6.364], [5.156, 1.198, 7.983], [0.493, 4.634, 6.263], [6.09, 8.074, 9.885], [6.431, 1.934, 12.106], [9.393, 1.822, 10.425], [9.471, 5.82, 8.01], [0.996, 1.225, 6.193], [10.416, 8.448, 5.46], [9.585, 5.536, 12.478], [2.024, 6.709, 6.117], [6.22, 2.295, 5.855], [6.49, 9.203, 6.402], [7.465, 2.416, 8.171], [5.609, 8.139, 7.258], [10.398, 6.871, 10.276], [2.268, 9.375, 6.076], [1.253, 2.883, 10.17], [5.518, 10.246, 5.668], [4.495, 5.038, 22.627], [0.337, 4.827, 14.613], [6.979, 10.287, 20.859], [8.454, 3.287, 22.246], [9.688, 10.24, 18.363], [8.49, 1.853, 18.093], [0.387, 6.354, 16.706], [1.73, 3.284, 20.86], [4.497, 8.536, 22.623], [6.976, 3.288, 20.863], [9.702, 3.296, 20.659], [4.498, 1.537, 22.624], [7.847, 4.249, 15.133], [5.864, 5.038, 21.154], [4.455, 10.289, 20.666], [3.78, 4.907, 15.191], [5.379, 5.057, 19.077], [1.73, 6.784, 20.862], [2.055, 1.532, 22.674], [9.749, 1.539, 22.612], [5.658, 1.584, 18.912], [0.616, 5.034, 21.145], [8.503, 8.089, 18.339], [7.309, 8.538, 22.675], [2.054, 5.032, 22.675], [6.107, 1.688, 15.181], [8.014, 10.2, 17.046], [5.396, 7.032, 16.874], [6.773, 1.462, 17.181], [0.619, 8.533, 21.143], [4.451, 6.789, 20.668], [3.004, 5.469, 17.932], [5.495, 10.178, 16.971], [8.728, 5.27, 17.678], [4.448, 3.356, 18.412], [5.842, 3.363, 16.972], [1.716, 1.56, 17.219], [0.62, 1.533, 21.142], [7.31, 1.536, 22.673], [2.582, 7.414, 15.51], [0.437, 1.38, 18.899], [4.243, 10.14, 18.607], [1.986, 4.849, 16.325], [2.055, 8.535, 22.674], [2.865, 0.301, 15.782], [6.978, 6.787, 20.864], [1.732, 10.284, 20.857], [9.122, 5.604, 15.79], [5.296, 8.645, 14.484], [0.443, 5.042, 19.119], [9.748, 5.039, 22.619], [4.282, 6.819, 18.602], [9.75, 8.536, 22.615], [8.455, 6.785, 22.247], [4.45, 3.292, 20.669], [9.702, 6.788, 20.658], [7.308, 5.037, 22.677], [3.2, 3.283, 22.253], [8.456, 10.285, 22.244], [5.867, 1.536, 21.152], [9.705, 10.288, 20.658], [3.202, 10.283, 22.25], [8.045, 7.358, 15.564], [5.971, 3.873, 14.821], [5.785, 8.531, 18.999], [4.4, 6.838, 15.172], [3.202, 6.783, 22.253], [5.868, 8.537, 21.152], [10.081, 6.778, 18.535], [3.059, 3.122, 16.911], [0.449, 10.34, 16.757], [6.964, 8.476, 17.234], [4.767, 0.136, 14.895], [7.028, 7.609, 13.731], [1.546, 9.16, 15.371], [0.376, 8.618, 19.007], [9.712, 3.437, 18.473], [10.472, 0.406, 12.316], [0.617, 3.287, 16.833], [6.153, 3.29, 12.901], [5.886, 5.914, 14.06], [3.126, 1.293, 18.595]]}, "structure_after_r2SCAN": {"cell_angstrom": [10.5, 10.5, 28.0], "elements": "O Si O O Si Si O O O O O Si O Si O Si O O Si O O O O Si Si O Si O Si O Si O O O Si Si O O Si O O O Si O Si O Si Si Si O O O Si Si O O O Si O O O O O O O Si O O O O O O O O O Hf Hf O O O O O O O O Hf O O O O O O O Hf O O O O O O Hf Hf O O O O Hf O Hf Hf O O O Hf Hf O O O O Hf O O O Hf O Hf O O O Hf Hf Hf O Hf O Hf O Hf Hf Hf Hf O O Hf In In In O In O O O O O", "tags": "1000001100100110001011011011110010101011100100010011000011100010000010102122111222221221122212122111122111111221111212211121222222222211112211111111111111", "positions_angstrom": [[8.472, 9.184, 9.724], [5.124, 1.172, 6.345], [5.323, 3.706, 8.683], [8.865, 1.651, 6.048], [7.66, 2.62, 6.567], [10.136, 1.412, 7.018], [7.909, 1.171, 12.387], [3.781, 0.52, 10.353], [8.237, 4.099, 6.314], [4.528, 6.225, 8.689], [1.179, 8.701, 13.281], [8.641, 9.618, 8.175], [7.549, 8.554, 5.323], [3.699, 1.062, 11.85], [3.313, 2.621, 11.877], [0.167, 6.698, 8.709], [8.772, 8.165, 7.473], [3.753, 8.69, 9.15], [2.853, 9.966, 9.543], [9.89, 0.076, 7.896], [9.566, 4.301, 10.126], [5.176, 0.815, 12.548], [0.75, 8.021, 7.913], [9.335, 5.728, 10.861], [1.304, 9.866, 12.202], [2.434, 0.303, 8.209], [7.566, 8.1, 10.552], [7.938, 6.484, 10.594], [2.348, 3.612, 11.034], [3.278, 4.477, 10.074], [5.025, 7.752, 8.734], [9.002, 6.321, 5.505], [6.231, 1.877, 10.427], [10.246, 2.674, 8.047], [9.45, 1.477, 11.981], [6.013, 2.256, 8.88], [2.619, 0.248, 12.715], [3.163, 4.462, 7.286], [10.244, 2.904, 9.646], [1.503, 4.5, 12.085], [7.63, 8.62, 12.058], [3.552, 1.296, 5.965], [1.809, 5.321, 6.984], [3.498, 8.353, 18.148], [9.44, 5.14, 6.533], [1.423, 5.681, 8.536], [2.34, 0.419, 6.599], [0.146, 4.296, 12.965], [8.935, 7.883, 5.864], [7.305, 10.165, 7.45], [1.659, 9.562, 10.605], [10.03, 2.813, 12.727], [4.047, 4.688, 8.678], [1.264, 8.144, 6.364], [5.156, 1.198, 7.983], [0.493, 4.634, 6.263], [6.109, 8.064, 9.87], [6.46, 1.813, 12.045], [9.419, 1.733, 10.378], [9.471, 5.82, 8.01], [0.996, 1.225, 6.193], [10.416, 8.448, 5.46], [9.559, 5.444, 12.447], [2.024, 6.709, 6.117], [6.22, 2.295, 5.855], [6.49, 9.203, 6.402], [7.465, 2.416, 8.171], [5.609, 8.139, 7.258], [10.394, 6.837, 10.278], [2.268, 9.375, 6.076], [1.288, 2.785, 10.135], [5.518, 10.246, 5.668], [4.806, 4.863, 22.384], [0.452, 4.67, 14.488], [7.29, 10.112, 20.617], [8.765, 3.112, 22.004], [9.954, 10.065, 18.144], [8.774, 1.699, 17.849], [0.606, 6.239, 16.485], [2.04, 3.109, 20.618], [4.808, 8.361, 22.381], [7.287, 3.113, 20.621], [10.012, 3.121, 20.416], [4.808, 1.362, 22.381], [8.031, 4.135, 14.956], [6.175, 4.863, 20.911], [4.765, 10.114, 20.424], [4.056, 4.723, 15.004], [5.663, 4.885, 18.835], [2.04, 6.609, 20.62], [2.366, 1.357, 22.431], [10.06, 1.364, 22.37], [5.956, 1.4, 18.679], [0.926, 4.86, 20.903], [8.798, 7.972, 18.135], [7.62, 8.363, 22.432], [2.365, 4.857, 22.433], [6.347, 1.532, 14.975], [8.28, 10.04, 16.829], [5.646, 6.887, 16.631], [7.059, 1.3, 16.951], [0.93, 8.358, 20.901], [4.761, 6.614, 20.426], [3.276, 5.314, 17.709], [5.78, 10.006, 16.741], [8.96, 5.138, 17.516], [4.712, 3.184, 18.198], [6.093, 3.196, 16.772], [1.99, 1.389, 17.004], [0.93, 1.358, 20.9], [7.62, 1.361, 22.431], [2.756, 7.128, 15.261], [0.72, 1.212, 18.668], [4.523, 9.97, 18.375], [2.227, 4.701, 16.135], [2.366, 8.36, 22.432], [3.107, 0.068, 15.631], [7.289, 6.612, 20.622], [2.042, 10.11, 20.615], [9.305, 5.471, 15.629], [5.449, 8.484, 14.25], [0.754, 4.88, 18.866], [10.058, 4.864, 22.377], [4.571, 6.641, 18.37], [10.06, 8.361, 22.372], [8.766, 6.61, 22.005], [4.76, 3.118, 20.426], [10.013, 6.613, 20.416], [7.618, 4.862, 22.434], [3.511, 3.108, 22.01], [8.766, 10.111, 22.002], [6.177, 1.362, 20.91], [10.016, 10.113, 20.416], [3.512, 10.108, 22.007], [8.264, 7.235, 15.394], [6.135, 3.758, 14.691], [6.068, 8.36, 18.772], [4.619, 6.69, 14.942], [3.512, 6.608, 22.01], [6.178, 8.363, 20.909], [10.363, 6.632, 18.328], [3.317, 2.959, 16.698], [0.684, 10.176, 16.544], [7.242, 8.32, 17.032], [4.999, -0.032, 14.735], [7.236, 7.448, 13.587], [1.768, 8.907, 15.269], [0.685, 8.452, 18.769], [9.99, 3.285, 18.244], [10.454, 0.268, 12.289], [0.885, 3.121, 16.612], [6.212, 3.198, 12.769], [6.097, 5.77, 13.847], [3.413, 1.125, 18.37]]}, "run_times": ["melt and quench of 2 cells with the learned potential PET-MAD, 64 runs (154 atoms): 1,990 to 5,156 s each on 4 vCPUs (AMD EPYC, Intel Xeon).", "r²SCAN relaxation, 127 runs (154 atoms): 94 to 569 s each on 16 vCPUs (AMD EPYC, Intel Xeon).", "HSE06 single point, 4 runs (154 atoms): 332 to 412 s each on 16 vCPUs (AMD EPYC)."]}